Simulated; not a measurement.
{"formula": "CeThS4", "space_group": "P4/mmm", "property": "band gap under pressure", "method": {"name": "r²SCAN, from cells of slightly less and more volume with the shape and atoms relaxed, at 0 K", "program": "dft", "known_error": "In our tests of r²SCAN on nine mostly stiff crystals without moments, the gap's dE/d ln V was on average 1.0 eV from the measured one and its dE/dP 7 meV per GPa, though a soft crystal's error per GPa can be many times that."}, "notes": ["The slopes leave out spin–orbit coupling, which can change them.", "The remaining notes are on the crystal's structure and ground state.", "r²SCAN leaves the 4f electron of trivalent Ce at the Fermi level, which can make an insulator a metal. A partly filled 4f shell has several states in r²SCAN, and a calculation can end in one that is up to 0.1 eV per atom above the lowest."], "caution": "The crystal's structure or ground state is in some doubt; see the notes after the results.", "structure": {"cell": {"a": 4.685, "c": 6.619}, "sites": [["Ce", "1a", 0, 0, 0], ["Th", "1d", 0.5, 0.5, 0.5], ["S", "4i", 0, 0.5, 0.247]], "relaxed_in": "r²SCAN", "starting_structure": "a calculated one from the Alexandria database"}, "values": {"gap_slope_with_pressure_meV_per_GPa": 14.0, "gap_slope_with_log_volume_eV": -1.22, "least_direct_gap_slope_with_log_volume_eV": -1.35, "hydrostatic_bulk_modulus_GPa": 87.3}, "ground_state": {"method": "r²SCAN", "program": "dft", "energy_above_hull_meV_per_atom": 28, "band_gap_eV": 0.89, "band_gap_with_spin_orbit_eV": 0.8, "magnetic_order": "none"}, "notes_on_the_results": {"notes": ["With 2% less and more volume (steps of 0.02 in ln V), and the shape and atoms relaxed, the pressure changes by +1.82 and −1.68 GPa, which is a bulk modulus of 87.3 GPa. Each 1% of volume changes a by 0.33% and c by 0.33%.", "The r²SCAN gap changes by +24 meV when squeezed and by −25 meV when stretched, so dE/d ln V is −1.22 eV and dE/dP is 14.0 meV per GPa.", "The least direct gap changes by +27 meV when squeezed and by −27 meV when stretched, so its dE/d ln V is −1.35 eV and its dE/dP is 15.5 meV per GPa.", "The remaining notes are on the crystal's structure and ground state.", "At its size, the gap in r²SCAN is typically 20 to 40% too narrow, by our tests, and can be under half the real one.", "Its Ce comes out tetravalent, with no moment, which is doubtful in a compound without N, O, F or Cl: in our tests Ce was trivalent in all 30 such compounds that had a gap and a measured structure, though most of their formulas ask for that. So the real crystal, if it exists, may have moments on Ce, and then a narrower gap or none, whatever the method's usual error."]}, "run_times": {"this_property": ["r²SCAN relaxation in a fixed cell, 5 runs (6 atoms, 256 k-points): from 10 s (1 step) to 16 s (2 steps) on 4 vCPUs (Intel Xeon), summing to 68 s.", "r²SCAN single point with band energies, 3 runs (6 atoms, 150 k-points): from 9 s (bands at 33 k-points) to 10 s (bands at 42 k-points) on 4 vCPUs (Intel Xeon), summing to 28 s.", "Together these used 6.4 vCPU-minutes."]}}